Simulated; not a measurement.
{"formula": "CsCeFeS3", "space_group": "P2_1/m", "property": "magnetic ground state among collinear orders", "method": {"name": "r²SCAN+rVV10", "program": "dft", "known_error": "On compounds of Ce, Yb and the actinides in our tests, it told rightly whether a magnet has a net moment or is an antiferromagnet in 29 of 41, and gave moments to 30 of 43 that have no magnetic order. Its competing phases and elements may have used any of our builds. Put on one zero, their energies agreed within 0.13 meV per atom in nine of ten, but about one magnetic run in fifty ended in another state."}, "notes": ["The moments are spins alone, and a site's is that within a sphere whose radius is about 0.4 of its atom's shortest bond.", "A label such as S1 counts that element's sites, in the structure's order.", "r²SCAN leaves the 4f electron of trivalent Ce at the Fermi level, which can make an insulator a metal. A partly filled 4f shell has several states in r²SCAN, and a calculation can end in one that is up to 0.1 eV per atom above the lowest.", "r²SCAN's large moments can open a gap in a chalcogenide or pnictide of Fe, Co or Ni that is really a metal, as FeSe is, though a real gap may also be over twice as wide.", "The moment on Ce is the spin alone, without the orbital moment, which opposes the spin and is usually larger.", "r²SCAN puts the magnetic metals Cr, Fe and Co too low in energy beside many of their compounds, so this crystal's energy above the hull may be too high."], "caution": "Some of these results are doubtful; see the notes after them.", "values": {"magnetic_order": "antiferromagnetic", "kind_of_order_is_decided_in_this_method": true, "net_moment_μB_per_formula_unit": 0.0, "site_moments_μB": {"Ce": [0.87, -0.87], "Fe": [3.08, -3.08], "S1": [0.06, -0.06], "S3": [0.06, -0.06]}, "list_of_orders_from_another_structure_or_filling": [{"order": "the ground state's order (spins opposed in half of the Fe–Fe pairs at 2.74 Å, all of the Ce–Fe pairs at 4.64 Å, all at 6.39 Å and all at 7.59 Å)", "energy_meV_per_magnetic_atom": -58}, {"order": "spins opposed in half of the Fe–Fe pairs at 2.74 Å, all of the Ce–Fe pairs at 4.64 Å, none at 6.39 Å and all at 7.59 Å", "energy_meV_per_magnetic_atom": -58}, {"order": "spins opposed in half of the Fe–Fe pairs at 2.74 Å, all of the Ce–Fe pairs at 4.64 Å, none at 6.39 Å and none at 7.59 Å", "energy_meV_per_magnetic_atom": -58}, {"order": "Ce opposed to Fe (spins opposed in none of the Fe–Fe pairs at 2.74 Å, all of the Ce–Fe pairs at 4.64 Å, all at 6.39 Å and all at 7.59 Å)", "energy_meV_per_magnetic_atom": -8.3}, {"order": "parallel spins", "energy_meV_per_magnetic_atom": 0}, {"order": "spins opposed in all of the Fe–Fe pairs at 2.74 Å, all of the Ce–Fe pairs at 4.64 Å, none at 6.39 Å and all at 7.59 Å", "energy_meV_per_magnetic_atom": 69}]}, "structure": {"cell": {"a": 9.528, "b": 4.076, "c": 9.603, "beta": 108.84}, "sites": [["Cs", "2e", 0.2004, 0.25, 0.2327], ["Ce", "2e", 0.668, 0.25, 0.1529], ["Fe", "2e", 0.0744, 0.25, 0.591], ["S", "2e", 0.1257, 0.25, 0.8434], ["S", "2e", 0.5346, 0.25, 0.8453], ["S", "2e", 0.8257, 0.25, 0.4675]], "relaxed_in": "r²SCAN+rVV10", "starting_structure": "a calculated one from the Alexandria database"}, "ground_state": {"method": "r²SCAN+rVV10", "program": "dft", "energy_above_hull_meV_per_atom": 54}, "notes_on_the_results": {"notes": ["By their coarse meshes of k-points, the list's energies can be several meV off.", "Fe spins are opposed in half of the Fe–Fe pairs at 2.76 Å. Ce spins are opposed in all of the Ce–Ce pairs at 4.08 Å and in half at 4.12 Å. The spins form alternating (012) layers, 3.0 Å apart.", "This is the lowest state found from 27 collinear starts. The list's distances and energies, per Ce or Fe atom, are from rougher runs with fewer k-points, on the structure to which parallel spins first relaxed. With the two compared states relaxed and with the full k-points, this state lies 14.3 meV per Ce or Fe atom below parallel spins. The list leaves out further states, from −56 up.", "Parallel spins gain 64 meV per Ce or Fe atom by a distortion that changes the crystal's symmetry, to which an opposed order led, and the comparison allows for that. Much of that gain may come from another filling of the f orbitals, and not from the atoms' moves.", "In its magnetic order, a distortion shifts atoms by up to 0.07 Å, which is averaged out in the structure that is given.", "The list is from before parallel spins gained 64 meV per Ce or Fe atom, so its differences hold much of that gain, and aren't couplings of the spins."]}}